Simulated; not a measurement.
{"series": "Responses to fields and strains: AlN with n Zn on cation sites and n Hf on cation sites, in a cell of 48 formula units, stress-free", "what_changes": "the number n", "about": "These values are gathered from the members' own records, and the series may have further members that aren't given here. A pair of members is compared in the methods that have both. The methods disagree on it if two put it in opposite orders, each by more than any stated margin, and it's otherwise too close to tell if one is within that margin. Signs are counted likewise. A percentage is null where the mean size is within the margin. Agreement between methods doesn't show that they're right.", "quantities": [{"quantity": "the wurtzite phase's static permittivity along c", "methods_and_checks": ["DFT, for one domain at 0 K, from structures that the learned potential PET-MAD proposed. Each functional has its own relaxations. Against measurements, the static permittivity of stress-free cells in r²SCAN+rVV10 had errors of −35 to +15% (9 values) in AlN and its alloys."], "members": [{"member": "n = 0 (Al48N48)", "r²SCAN+rVV10": 9.15, "r²SCAN": 9.17, "PBEsol": 9.79, "LDA": 9.53, "HSE06": 9.15}, {"member": "n = 2 (Al44Zn2Hf2N48)", "r²SCAN+rVV10": 9.84, "r²SCAN": 9.86, "PBEsol": 10.53, "LDA": 10.25, "HSE06": 9.85}, {"member": "n = 4 (Al40Zn4Hf4N48)", "r²SCAN+rVV10": 11.33, "r²SCAN": 11.41, "PBEsol": 12.2, "LDA": 11.85, "HSE06": 11.34}, {"member": "n = 6 (Al36Zn6Hf6N48)", "r²SCAN+rVV10": 12.98, "r²SCAN": 13.07, "PBEsol": 14.05, "LDA": 13.71, "HSE06": 13.09}, {"member": "n = 8 (Al32Zn8Hf8N48)", "r²SCAN+rVV10": 12.92, "r²SCAN": 12.98, "PBEsol": 13.92, "LDA": 13.6, "HSE06": 12.92}, {"member": "n = 12 (Al24Zn12Hf12N48)", "r²SCAN+rVV10": 16.75, "r²SCAN": 16.84, "PBEsol": 18.36, "LDA": 17.74, "HSE06": 16.7}], "agreement": {"margin": 0.05, "all methods": {"on_each_member's_sign": {"agree": 6, "disagree": 0}, "on_each_pair's_order": {"agree": 15, "disagree": 0}}, "r²SCAN against r²SCAN+rVV10": {"on_each_member's_sign": {"agree": 6, "disagree": 0}, "on_each_pair's_order": {"agree": 15, "disagree": 0}, "mean_difference": 0.06, "mean_absolute_difference_as_percent_of_the_mean_size": 0.5, "mean_absolute_difference_in_changes_between_members_as_percent_of_their_mean_size": 1.2}, "PBEsol against r²SCAN+rVV10": {"on_each_member's_sign": {"agree": 6, "disagree": 0}, "on_each_pair's_order": {"agree": 15, "disagree": 0}, "mean_difference": 0.98, "mean_absolute_difference_as_percent_of_the_mean_size": 8.1, "mean_absolute_difference_in_changes_between_members_as_percent_of_their_mean_size": 12.5}, "LDA against r²SCAN+rVV10": {"on_each_member's_sign": {"agree": 6, "disagree": 0}, "on_each_pair's_order": {"agree": 15, "disagree": 0}, "mean_difference": 0.618, "mean_absolute_difference_as_percent_of_the_mean_size": 5.1, "mean_absolute_difference_in_changes_between_members_as_percent_of_their_mean_size": 8.5}, "HSE06 against r²SCAN+rVV10": {"on_each_member's_sign": {"agree": 6, "disagree": 0}, "on_each_pair's_order": {"agree": 15, "disagree": 0}, "mean_difference": 0.0133, "mean_absolute_difference_as_percent_of_the_mean_size": 0.2, "mean_absolute_difference_in_changes_between_members_as_percent_of_their_mean_size": 1.7}}}, {"quantity": "the wurtzite phase's e33, in C/m²", "methods_and_checks": ["DFT, for one domain at 0 K, from structures that the learned potential PET-MAD proposed. Each functional has its own relaxations. Against measurements, the constants e of stress-free cells in r²SCAN+rVV10 had errors of −13 to +24% (14 values) in AlN and its alloys."], "members": [{"member": "n = 0 (Al48N48)", "r²SCAN+rVV10": 1.51, "r²SCAN": 1.46, "PBEsol": 1.59, "LDA": 1.64, "HSE06": 1.53}, {"member": "n = 2 (Al44Zn2Hf2N48)", "r²SCAN+rVV10": 1.63, "r²SCAN": 1.58, "PBEsol": 1.7, "LDA": 1.77, "HSE06": 1.66}, {"member": "n = 4 (Al40Zn4Hf4N48)", "r²SCAN+rVV10": 1.76, "r²SCAN": 1.69, "PBEsol": 1.85, "LDA": 1.93, "HSE06": 1.76}, {"member": "n = 6 (Al36Zn6Hf6N48)", "r²SCAN+rVV10": 2.2, "r²SCAN": 2.1, "PBEsol": 2.31, "LDA": 2.44, "HSE06": 2.17}, {"member": "n = 8 (Al32Zn8Hf8N48)", "r²SCAN+rVV10": 2.11, "r²SCAN": 2.03, "PBEsol": 2.22, "LDA": 2.32, "HSE06": 2.11}, {"member": "n = 12 (Al24Zn12Hf12N48)", "r²SCAN+rVV10": 2.94, "r²SCAN": 2.8, "PBEsol": 3.1, "LDA": 3.16, "HSE06": 2.81}], "agreement": {"margin": 0.015, "all methods": {"on_each_member's_sign": {"agree": 6, "disagree": 0}, "on_each_pair's_order": {"agree": 15, "disagree": 0}}, "r²SCAN against r²SCAN+rVV10": {"on_each_member's_sign": {"agree": 6, "disagree": 0}, "on_each_pair's_order": {"agree": 15, "disagree": 0}, "mean_difference": -0.0817, "mean_absolute_difference_as_percent_of_the_mean_size": 4.0, "mean_absolute_difference_in_changes_between_members_as_percent_of_their_mean_size": 6.6}, "PBEsol against r²SCAN+rVV10": {"on_each_member's_sign": {"agree": 6, "disagree": 0}, "on_each_pair's_order": {"agree": 15, "disagree": 0}, "mean_difference": 0.103, "mean_absolute_difference_as_percent_of_the_mean_size": 5.1, "mean_absolute_difference_in_changes_between_members_as_percent_of_their_mean_size": 6.1}, "LDA against r²SCAN+rVV10": {"on_each_member's_sign": {"agree": 6, "disagree": 0}, "on_each_pair's_order": {"agree": 15, "disagree": 0}, "mean_difference": 0.185, "mean_absolute_difference_as_percent_of_the_mean_size": 9.1, "mean_absolute_difference_in_changes_between_members_as_percent_of_their_mean_size": 9.0}, "HSE06 against r²SCAN+rVV10": {"on_each_member's_sign": {"agree": 6, "disagree": 0}, "on_each_pair's_order": {"agree": 15, "disagree": 0}, "mean_difference": -0.0183, "mean_absolute_difference_as_percent_of_the_mean_size": 1.7, "mean_absolute_difference_in_changes_between_members_as_percent_of_their_mean_size": 10.3}}}, {"quantity": "the wurtzite phase's d33 with its plane clamped, in pm/V", "methods_and_checks": ["DFT, for one domain at 0 K, from structures that the learned potential PET-MAD proposed. Each functional has its own relaxations. Against measurements, the constants d of stress-free cells in r²SCAN+rVV10 had errors of −22 to +28% (9 values) in AlN and its alloys."], "members": [{"member": "n = 0 (Al48N48)", "r²SCAN+rVV10": 3.92, "r²SCAN": 3.81, "PBEsol": 4.48, "LDA": 4.43, "HSE06": 4.02}, {"member": "n = 2 (Al44Zn2Hf2N48)", "r²SCAN+rVV10": 4.63, "r²SCAN": 4.48, "PBEsol": 5.25, "LDA": 5.21, "HSE06": 4.78}, {"member": "n = 4 (Al40Zn4Hf4N48)", "r²SCAN+rVV10": 5.43, "r²SCAN": 5.24, "PBEsol": 6.24, "LDA": 6.2, "HSE06": 5.53}, {"member": "n = 6 (Al36Zn6Hf6N48)", "r²SCAN+rVV10": 8.03, "r²SCAN": 7.66, "PBEsol": 9.25, "LDA": 9.33, "HSE06": 8.1}, {"member": "n = 8 (Al32Zn8Hf8N48)", "r²SCAN+rVV10": 7.95, "r²SCAN": 7.64, "PBEsol": 9.11, "LDA": 9.07, "HSE06": 8.14}, {"member": "n = 12 (Al24Zn12Hf12N48)", "r²SCAN+rVV10": 14.74, "r²SCAN": 13.98, "PBEsol": 17.1, "LDA": 16.11, "HSE06": 14.5}], "agreement": {"margin": 0.05, "all methods": {"on_each_member's_sign": {"agree": 6, "disagree": 0}, "on_each_pair's_order": {"agree": 14, "disagree": 0, "too_close_to_tell": 1}}, "r²SCAN against r²SCAN+rVV10": {"on_each_member's_sign": {"agree": 6, "disagree": 0}, "on_each_pair's_order": {"agree": 14, "disagree": 0, "too_close_to_tell": 1}, "mean_difference": -0.315, "mean_absolute_difference_as_percent_of_the_mean_size": 4.2, "mean_absolute_difference_in_changes_between_members_as_percent_of_their_mean_size": 6.0}, "PBEsol against r²SCAN+rVV10": {"on_each_member's_sign": {"agree": 6, "disagree": 0}, "on_each_pair's_order": {"agree": 15, "disagree": 0}, "mean_difference": 1.12, "mean_absolute_difference_as_percent_of_the_mean_size": 15.1, "mean_absolute_difference_in_changes_between_members_as_percent_of_their_mean_size": 16.7}, "LDA against r²SCAN+rVV10": {"on_each_member's_sign": {"agree": 6, "disagree": 0}, "on_each_pair's_order": {"agree": 15, "disagree": 0}, "mean_difference": 0.942, "mean_absolute_difference_as_percent_of_the_mean_size": 12.6, "mean_absolute_difference_in_changes_between_members_as_percent_of_their_mean_size": 10.2}, "HSE06 against r²SCAN+rVV10": {"on_each_member's_sign": {"agree": 6, "disagree": 0}, "on_each_pair's_order": {"agree": 14, "disagree": 0, "too_close_to_tell": 1}, "mean_difference": 0.0617, "mean_absolute_difference_as_percent_of_the_mean_size": 1.9, "mean_absolute_difference_in_changes_between_members_as_percent_of_their_mean_size": 3.6}}}, {"quantity": "the wurtzite phase's thickness coupling kt², in %", "methods_and_checks": ["DFT, for one domain at 0 K, from structures that the learned potential PET-MAD proposed. Each functional has its own relaxations. Against measurements, the coupling of stress-free cells in r²SCAN+rVV10 had errors of −4 to +94% (7 values) in AlN and its alloys."], "members": [{"member": "n = 0 (Al48N48)", "r²SCAN+rVV10": 6.8, "r²SCAN": 6.4, "PBEsol": 7.6, "LDA": 7.9, "HSE06": 7.1}, {"member": "n = 2 (Al44Zn2Hf2N48)", "r²SCAN+rVV10": 8.0, "r²SCAN": 7.5, "PBEsol": 8.8, "LDA": 9.2, "HSE06": 8.4}, {"member": "n = 4 (Al40Zn4Hf4N48)", "r²SCAN+rVV10": 8.7, "r²SCAN": 8.1, "PBEsol": 9.7, "LDA": 10.3, "HSE06": 8.8}, {"member": "n = 6 (Al36Zn6Hf6N48)", "r²SCAN+rVV10": 13.3, "r²SCAN": 12.2, "PBEsol": 14.7, "LDA": 15.8, "HSE06": 13.2}, {"member": "n = 8 (Al32Zn8Hf8N48)", "r²SCAN+rVV10": 12.8, "r²SCAN": 11.9, "PBEsol": 14.1, "LDA": 14.9, "HSE06": 13.1}, {"member": "n = 12 (Al24Zn12Hf12N48)", "r²SCAN+rVV10": 22.6, "r²SCAN": 20.8, "PBEsol": 24.6, "LDA": 24.5, "HSE06": 21.6}], "agreement": {"margin": 0.15, "all methods": {"on_each_member's_sign": {"agree": 6, "disagree": 0}, "on_each_pair's_order": {"agree": 14, "disagree": 0, "too_close_to_tell": 1}}, "r²SCAN against r²SCAN+rVV10": {"on_each_member's_sign": {"agree": 6, "disagree": 0}, "on_each_pair's_order": {"agree": 15, "disagree": 0}, "mean_difference": -0.883, "mean_absolute_difference_as_percent_of_the_mean_size": 7.3, "mean_absolute_difference_in_changes_between_members_as_percent_of_their_mean_size": 9.2}, "PBEsol against r²SCAN+rVV10": {"on_each_member's_sign": {"agree": 6, "disagree": 0}, "on_each_pair's_order": {"agree": 15, "disagree": 0}, "mean_difference": 1.22, "mean_absolute_difference_as_percent_of_the_mean_size": 10.1, "mean_absolute_difference_in_changes_between_members_as_percent_of_their_mean_size": 8.2}, "LDA against r²SCAN+rVV10": {"on_each_member's_sign": {"agree": 6, "disagree": 0}, "on_each_pair's_order": {"agree": 15, "disagree": 0}, "mean_difference": 1.73, "mean_absolute_difference_as_percent_of_the_mean_size": 14.4, "mean_absolute_difference_in_changes_between_members_as_percent_of_their_mean_size": 10.1}, "HSE06 against r²SCAN+rVV10": {"on_each_member's_sign": {"agree": 6, "disagree": 0}, "on_each_pair's_order": {"agree": 14, "disagree": 0, "too_close_to_tell": 1}, "mean_difference": 0.0, "mean_absolute_difference_as_percent_of_the_mean_size": 3.0, "mean_absolute_difference_in_changes_between_members_as_percent_of_their_mean_size": 8.5}}}, {"quantity": "the wurtzite phase's C33, in GPa", "methods_and_checks": ["DFT, for one domain at 0 K, from structures that the learned potential PET-MAD proposed. Each functional has its own relaxations. Against measurements, the stiffness of stress-free cells in r²SCAN+rVV10 had errors of −16 to +14% (19 values) in AlN and its alloys."], "members": [{"member": "n = 0 (Al48N48)", "r²SCAN+rVV10": 384.0, "r²SCAN": 384.0, "PBEsol": 354.0, "LDA": 371.0, "HSE06": 381.0}, {"member": "n = 2 (Al44Zn2Hf2N48)", "r²SCAN+rVV10": 353.0, "r²SCAN": 352.0, "PBEsol": 325.0, "LDA": 340.0, "HSE06": 348.0}, {"member": "n = 4 (Al40Zn4Hf4N48)", "r²SCAN+rVV10": 323.0, "r²SCAN": 323.0, "PBEsol": 297.0, "LDA": 311.0, "HSE06": 318.0}, {"member": "n = 6 (Al36Zn6Hf6N48)", "r²SCAN+rVV10": 274.0, "r²SCAN": 274.0, "PBEsol": 250.0, "LDA": 261.0, "HSE06": 268.0}, {"member": "n = 8 (Al32Zn8Hf8N48)", "r²SCAN+rVV10": 266.0, "r²SCAN": 265.0, "PBEsol": 243.0, "LDA": 256.0, "HSE06": 259.0}, {"member": "n = 12 (Al24Zn12Hf12N48)", "r²SCAN+rVV10": 199.0, "r²SCAN": 200.0, "PBEsol": 181.0, "LDA": 196.0, "HSE06": 194.0}], "agreement": {"margin": 1.5, "all methods": {"on_each_member's_sign": {"agree": 6, "disagree": 0}, "on_each_pair's_order": {"agree": 15, "disagree": 0}}, "r²SCAN against r²SCAN+rVV10": {"on_each_member's_sign": {"agree": 6, "disagree": 0}, "on_each_pair's_order": {"agree": 15, "disagree": 0}, "mean_difference": -0.167, "mean_absolute_difference_as_percent_of_the_mean_size": 0.2, "mean_absolute_difference_in_changes_between_members_as_percent_of_their_mean_size": 1.1}, "PBEsol against r²SCAN+rVV10": {"on_each_member's_sign": {"agree": 6, "disagree": 0}, "on_each_pair's_order": {"agree": 15, "disagree": 0}, "mean_difference": -24.8, "mean_absolute_difference_as_percent_of_the_mean_size": 8.3, "mean_absolute_difference_in_changes_between_members_as_percent_of_their_mean_size": 6.2}, "LDA against r²SCAN+rVV10": {"on_each_member's_sign": {"agree": 6, "disagree": 0}, "on_each_pair's_order": {"agree": 15, "disagree": 0}, "mean_difference": -10.7, "mean_absolute_difference_as_percent_of_the_mean_size": 3.6, "mean_absolute_difference_in_changes_between_members_as_percent_of_their_mean_size": 4.9}, "HSE06 against r²SCAN+rVV10": {"on_each_member's_sign": {"agree": 6, "disagree": 0}, "on_each_pair's_order": {"agree": 15, "disagree": 0}, "mean_difference": -5.17, "mean_absolute_difference_as_percent_of_the_mean_size": 1.7, "mean_absolute_difference_in_changes_between_members_as_percent_of_their_mean_size": 1.9}}}]}